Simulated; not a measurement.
{"formula": "Pd2ZrGa", "space_group": "Fm-3m", "property": "relaxed structure and ground state", "method": {"name": "AM05", "program": "VASP 6.6.1", "in_general": "The crystal is relaxed with density functional theory in VASP, a plane-wave PAW code, using AM05, a GGA functional, with spin. DFT starts from a learned potential's guess (PET-MAD or PET-OMat) where that lies near the starting structure, and from the starting structure too where the guess goes far. A few collinear magnetic orders are tried wherever a moment survives, and the relaxation keeps the starting symmetry unless such an order lowers it. All this is at 0 K, for perfectly ordered crystals, without zero-point energy, spin–orbit coupling, a Hubbard U or long-range dispersion forces. VASP gives the energies, forces and stresses, and our own optimiser moves the atoms and the cell, with the stress corrected for the finite cutoff."}, "structure": {"cell": {"a": 6.364}, "sites": [["Pd", "8c", 0.25, 0.25, 0.25], ["Zr", "4a", 0, 0, 0], ["Ga", "4b", 0.5, 0.5, 0.5]], "relaxed_in": "AM05", "starting_structure": "a calculated one from the Materials Cloud three-dimensional crystals database, as copied in the data set Massive Atomic Diversity", "before_relaxation": {"space_group": "Fm-3m", "cell": {"a": 6.366}, "sites": [["Pd", "8c", 0.25, 0.25, 0.25], ["Zr", "4a", 0, 0, 0], ["Ga", "4b", 0.5, 0.5, 0.5]]}}, "values": {"volume_Å3_per_atom": 16.11, "density_g_per_cm3": 9.63, "band_gap_eV": 0.0, "magnetic_order": "none"}, "notes_on_the_results": {"notes": ["Relaxed Pd₂ZrGa: space group Fm-3m, 4 atoms in the primitive cell, 16.11 Å³ per atom, 9.63 g/cm³", "Neighbours: Pd has 4 Ga at 2.76 Å, 4 Zr at 2.76 Å and 6 Pd at 3.18 Å. Zr has 8 Pd at 2.76 Å and 6 Ga at 3.18 Å. Ga has 8 Pd at 2.76 Å and 6 Zr at 3.18 Å.", "Elemental Zr couldn't be calculated in AM05, so there is no formation energy.", "Magnetism: no moments. No lower state came from starting with parallel spins.", "Band gap (AM05): none, so it is a metal. The density of states at the Fermi level, averaged over about 0.1 eV, is 0.68 per eV per atom."]}, "run_times": {"this_calculation": ["VASP, AM05 single point, 3 runs (4 atoms, light settings): from 15 s (7×7×7 k-mesh) to 34 s (7×7×7 k-mesh, spin-polarised) on 16 vCPUs, summing to 66 s.", "The learned potential PET-OMat, finite-difference Hessian to precondition DFT's relaxation, 2 runs (4 atoms): 9 to 11 s each on 4 vCPUs (Intel Xeon).", "VASP, AM05 relaxation, 2 runs (4 atoms): 39 s (7×7×7 k-mesh, 2 steps) and 85 s (12×12×12 k-mesh, 3 steps) on 16 vCPUs (AMD EPYC).", "VASP, AM05 single point with band energies (4 atoms, 9×9×9 k-mesh, bands at 72 k-points): 28 s on 16 vCPUs (AMD EPYC).", "Together these used 59 vCPU-minutes."]}}